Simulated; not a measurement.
{"formula": "Cs2CdI3Br", "space_group": "Immm", "property": "relaxed structure and formation energy", "method": {"name": "r²SCAN+rVV10", "program": "our DFT code"}, "notes": ["A learned potential took the relaxation's first steps, and DFT finished it. No distortion of lower symmetry was looked for, except any that an order of spins or orbitals brings, so the crystal may be unstable against one.", "The values with spin–orbit coupling rest on a further run, with no atom moved. All the others leave it out. In our tests on six compounds, our DFT code and VASP differed by 0.01 eV per atom on average in the coupling's effect on the formation energy.", "The hull is built from a list of measured and predicted phases of these elements, in the same method. Most of those were relaxed by a learned potential and then loosely by DFT, which in a few left the potential's cell as it was.", "A label such as I1 counts that element's sites, in the structure's order.", "The formation energy is relative to bcc Cs, hcp Cd, solid I₂ and solid Br₂.", "Our list of phases has no other structure of this formula, so none was compared.", "The gap of a halide in r²SCAN+rVV10 is typically 25 to 35% too narrow, by our tests.", "With spin–orbit coupling a gap in r²SCAN+rVV10 is usually too narrow, so it needn't be nearer the real one than the gap without."], "structure": {"cell": {"a": 5.614, "b": 5.864, "c": 18.705}, "sites": [["Cs", "4i", 0, 0, 0.3622], ["Cd", "2a", 0, 0, 0], ["I", "2d", 0.5, 0, 0.5], ["I", "4i", 0, 0, 0.1586], ["Br", "2b", 0, 0.5, 0.5]], "relaxed_in": "r²SCAN+rVV10", "before_relaxation": {"source": "a calculated one from the Alexandria database", "space_group": "Immm", "cell": {"a": 5.811, "b": 6.017, "c": 18.974}, "sites": [["Cs", "4i", 0, 0, 0.3637], ["Cd", "2a", 0, 0, 0], ["I", "2d", 0.5, 0, 0.5], ["I", "4i", 0, 0, 0.1563], ["Br", "2b", 0, 0.5, 0.5]]}}, "values": {"formation_energy_eV_per_atom": -1.414, "energy_above_hull_meV_per_atom": 21, "cohesive_energy_eV_per_atom": 2.66, "band_gap_eV": 2.25, "gap_is_direct": false, "least_direct_gap_eV": 2.44, "density_g_per_cm3": 4.52, "volume_Å3_per_atom": 43.98, "magnetic_order": "none", "formation_energy_with_spin_orbit_eV_per_atom": -1.403, "band_gap_with_spin_orbit_eV": 2.04, "least_direct_gap_with_spin_orbit_eV": 2.16, "dimensions_of_bonding": 3, "is_polar": false, "nearest_neighbours_Å": {"Cd–Br": 2.81, "Cd–I": 2.93, "Cs–I": 3.81}, "neighbours": {"Cs": "7 I (3 at 3.81 and 4 at 4.08 Å) and 2 Br at 3.90 Å", "Cd": "2 Br at 2.81 Å and 4 I (2 at 2.93 and 2 at 2.97 Å) [CdBr₂I₄ octahedron]", "I1": "2 Cd at 2.93 Å (180° apart) and 4 Cs at 3.81 Å", "I2": "1 Cd at 2.97 Å and 5 Cs (1 at 3.81 and 4 at 4.08 Å)", "Br": "2 Cd at 2.81 Å (180° apart) and 4 Cs at 3.90 Å"}, "lowest_mixture_of_other_formulas": [{"formula": "Cs2CdI4", "space_group": "P2_1/m", "share_of_atoms": 0.5, "formation_energy_eV_per_atom": -1.352, "structure_is_from": "the Materials Project"}, {"formula": "Cs2CdI2Br2", "space_group": "I4/mmm", "share_of_atoms": 0.5, "formation_energy_eV_per_atom": -1.517, "structure_is_from": "Alexandria"}], "energy_above_that_mixture_meV_per_atom": 21}, "notes_on_the_results": {"notes": ["Through its 4 I and 2 Br, Cd shares corners with 4 Cd (Cd–Br/I–Cd 180°). That count leaves out Cs.", "No moments survive from a start with parallel spins.", "The band gap is indirect, from the zone-boundary point k = (0, 0.5, 0.5) to Γ. The least direct gap lies at Γ. Here k is in the reciprocal axes of the conventional cell."], "on_the_method": {"known_error": "On compounds with a large volume per atom in our tests, it missed measured formation enthalpies by 0.06 eV per atom and volumes by 1.7% on average. Its competing phases and elements may have used any of our builds. Put on one zero, their energies agreed within 0.13 meV per atom in nine of ten, but about one magnetic run in fifty ended in another state."}}, "run_times": {"relaxation_and_ground_state": ["The learned potential PET-MAD, first guess at the structure, which DFT may not use (7 atoms): 11 s on 4 vCPUs (AMD EPYC).", "Our DFT code, r²SCAN+rVV10 single point, 2 runs (7 atoms): 5 s (24 k-points) and 15 s (32 k-points, spin-polarised) on 4 vCPUs.", "Our DFT code, r²SCAN+rVV10 relaxation (7 atoms, 32 k-points, 6 steps): 24 s on 4 vCPUs (Intel Xeon).", "Our DFT code, r²SCAN+rVV10 relaxation (7 atoms, 147 k-points, 2 steps): 16 s on 16 vCPUs (Intel Xeon).", "Our DFT code, r²SCAN+rVV10 single point with band energies, 2 runs (7 atoms, 32 k-points): 19 s (bands at 30 k-points) and 26 s (bands at 61 k-points) on 4 vCPUs (Intel Xeon).", "Our DFT code, r²SCAN+rVV10+SOC single point with band energies, 2 runs (7 atoms, 24 k-points): 10 s (bands at 9 k-points) and 22 s (with a search for the band edges over many further k-points) on 16 vCPUs (Intel Xeon).", "Together these used 19 vCPU-minutes."]}}